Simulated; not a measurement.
{"formula": "C2H4CuN8O2", "space_group": "P-1", "property": "magnetic ground state among collinear orders", "method": {"name": "r²SCAN+rVV10", "program": "dft", "known_error": "On insulators without a U in our tests, it told rightly whether a magnet has a net moment or is an antiferromagnet in 124 of 135, missed measured ordered moments by 0.4 μB on average, and gave an order to 9 of 22 that really have none. Its competing phases and elements may have used one too. Put on one zero, their energies agreed within 0.13 meV per atom in nine of ten, but about one magnetic run in fifty ended in another state."}, "notes": ["The moments are spins alone, and a site's is that within a sphere whose radius is about 0.4 of its atom's shortest bond.", "A label such as O1 counts that element's sites, in the structure's order.", "r²SCAN binds monovalent Cu in oxides too weakly against divalent Cu and the metal, by about 0.1 eV for each Cu atom in our test against measurement. So it makes Cu₂O unstable against CuO and Cu, though the real one is stable.", "Without a U, the gap in r²SCAN+rVV10 of a compound with moments on an open d shell can be several times too narrow."], "caution": "Some of these results are doubtful; see the notes after them.", "structure": {"cell": {"a": 7.23, "b": 7.407, "c": 7.354, "alpha": 119.35, "beta": 107.62, "gamma": 91.53}, "sites": [["Cu", "2i", 0.1827, 0.4511, 0.2217], ["C", "2i", 0.4014, 0.2424, 0.6339], ["C", "2i", 0.439, 0.7373, 0.1786], ["O", "2i", 0.1816, 0.1956, 0.9477], ["O", "2i", 0.1733, 0.7096, 0.4812], ["N", "2i", 0.1511, 0.1209, 0.3361], ["N", "2i", 0.1504, 0.6421, 0.9325], ["N", "2i", 0.2411, 0.3075, 0.3925], ["N", "2i", 0.2494, 0.0762, 0.4875], ["N", "2i", 0.2567, 0.6238, 0.103], ["N", "2i", 0.2634, 0.7617, 0.9069], ["N", "2i", 0.3992, 0.3888, 0.5786], ["N", "2i", 0.4462, 0.8246, 0.0595], ["H", "2i", 0.0731, 0.0694, 0.8686], ["H", "2i", 0.1992, 0.8462, 0.4889], ["H", "2i", 0.2164, 0.7324, 0.6328], ["H", "2i", 0.3101, 0.1523, -0.0441]], "relaxed_in": "r²SCAN+rVV10", "starting_structure": "a measured one from the Crystallography Open Database"}, "values": {"magnetic_order": "ferromagnetic", "kind_of_order_is_decided_in_this_method": false, "net_moment_μB_per_formula_unit": 1.0, "magnetisation_T": 0.073, "site_moments_μB": {"Cu": 0.71, "O1": 0.03, "O2": 0.03, "N3": 0.04, "N5": 0.04}, "list_of_orders": [{"order": "spins opposed in none of the Cu–Cu pairs at 3.92 Å, none at 4.89 Å, all at 5.29 Å and all at 5.89 Å", "energy_meV_per_magnetic_atom": -0.5}, {"order": "spins opposed in none of the Cu–Cu pairs at 3.92 Å, all at 4.89 Å, all at 5.29 Å and all at 5.89 Å", "energy_meV_per_magnetic_atom": -0.5}, {"order": "spins opposed in all of the Cu–Cu pairs at 3.92 Å, none at 4.89 Å, none at 5.29 Å and none at 5.89 Å", "energy_meV_per_magnetic_atom": -0.5}, {"order": "spins opposed in all of the Cu–Cu pairs at 3.92 Å, all at 4.89 Å, none at 5.29 Å and none at 5.89 Å", "energy_meV_per_magnetic_atom": -0.5}, {"order": "parallel spins", "energy_meV_per_magnetic_atom": 0}]}, "ground_state": {"method": "r²SCAN+rVV10", "program": "dft", "energy_above_hull_meV_per_atom": 280}, "notes_on_the_results": {"notes": ["By their coarse meshes of k-points, the list's energies can be several meV off.", "The lowest orders that were compared lie within 1 meV per magnetic atom of each other, so in this method the crystal would order only below about 10 K, if at all, unless other pairs of spins couple more strongly.", "The magnetic order is undecided, since the lowest states are too close to rank with confidence. One of them has opposed spins and no net moment, and the values are for another.", "No state is clearly lower than this one, of those found from 17 collinear starts. The list's distances and energies, per Cu, are from rougher runs with fewer k-points, on the structure relaxed from parallel spins. With the full k-points, and relaxed only where that promised a gain, the best other state lies 0.5 meV per Cu lower. That is so slight that parallel spins are shown by convention. The gap depends on the order: in r²SCAN+rVV10 and on the same k-points, another state, with opposed spins and no net moment, has a gap that is 0.09 eV wider. In the rougher runs, an opposed order at −0.5 meV per Cu has a gap in r²SCAN+rVV10 that is 0.15 eV wider than parallel spins'. The list leaves out further states, from −0.5 up."]}}